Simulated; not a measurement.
{"formula": "Y3Fe8Ni", "space_group": "R-3m", "property": "magnetic ground state among collinear orders", "method": {"name": "r²SCAN", "program": "dft", "known_error": "On metals of V to Ni other than oxides and halides in our tests, it told rightly whether a magnet has a net moment or is an antiferromagnet in 82 of 96, made strong magnets' net moments 14% too large on average, and gave moments to 13 of 22 that have no magnetic order. Its competing phases and elements may have used any of our builds. Put on one zero, their energies agreed within 0.13 meV per atom in nine of ten, but about one magnetic run in fifty ended in another state."}, "notes": ["The moments are spins alone, and a site's is that within a sphere whose radius is about 0.4 of its atom's shortest bond.", "A label such as Y1 counts that element's sites, in the structure's order.", "Moments that are too large can reverse the polarisation's sign, as they do in iron.", "r²SCAN puts the magnetic metals Cr, Fe and Co too low in energy beside many of their compounds, so one that has been made can seem unstable, most of all where that element is among its competing phases.", "In our tests r²SCAN made most magnetic metals' net moments too large, a few by over half. A weak moment can be several times too large, and even a large one may not be real."], "caution": "Some of these results are doubtful; see the notes after them.", "structure": {"cell": {"a": 5.136, "c": 24.579}, "sites": [["Y", "3a", 0, 0, 0], ["Y", "6c", 0, 0, 0.1419], ["Fe", "6c", 0, 0, 0.3328], ["Fe", "18h", 0.1665, 0.8335, 0.2523], ["Ni", "3b", 0, 0, 0.5]], "relaxed_in": "r²SCAN", "starting_structure": "a calculated one from the Open Quantum Materials Database"}, "values": {"magnetic_order": "ferromagnetic", "kind_of_order_is_decided_in_this_method": true, "net_moment_μB_per_formula_unit": 18.4, "magnetisation_T": 1.15, "site_moments_μB": {"Y1": -0.37, "Y2": -0.41, "Fe1": 2.71, "Fe2": 2.7, "Ni": 0.65}, "spin_polarisation_at_fermi_level_percent": -35, "list_of_orders": [{"order": "parallel spins", "energy_meV_per_magnetic_atom": 0}, {"order": "spins opposed in none of the Fe1–Fe2 pairs at 2.47 Å, none at 2.49 Å and all of the Fe2–Fe2 pairs at 4.47 Å", "energy_meV_per_magnetic_atom": 60}, {"order": "spins opposed in none of the Fe1–Fe2 pairs at 2.47 Å, all at 2.49 Å and none of the Fe2–Fe2 pairs at 4.47 Å", "energy_meV_per_magnetic_atom": 129}, {"order": "spins opposed in all of the Fe1–Fe2 pairs at 2.47 Å, none at 2.49 Å and none of the Fe2–Fe2 pairs at 4.47 Å", "energy_meV_per_magnetic_atom": 139}]}, "ground_state": {"method": "r²SCAN", "program": "dft", "energy_above_hull_meV_per_atom": 28}, "notes_on_the_results": {"notes": ["By their coarse meshes of k-points, the list's energies can be several meV off.", "The polarisation is averaged over about 0.1 eV, and is negative since it favours the minority spin.", "The opposed moments on Y are too small to count in the order's name, and over 0.5 μB they would make it ferrimagnetic.", "This is the lowest state found from 14 collinear starts. The list's distances and energies, per Fe or Ni atom, are from rougher runs with fewer k-points, on the structure relaxed from parallel spins. With the two compared states relaxed and with the full k-points, the best other state lies 55 meV per Fe or Ni atom higher. The list leaves out further states, from +170 up."]}}